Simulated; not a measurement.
{"formula": "NbPd2Zn", "space_group": "P4/mmm", "property": "electric field gradients and quadrupole couplings", "method": {"name": "r²SCAN", "program": "our DFT code", "known_error": "In our tests on 74 crystals, 83 quadrupole couplings of various elements lay typically 10% from the measured ones, and within 25% four times in five, though small ones can be far off."}, "notes": ["The gradients are for atoms at rest. Vzz is the tensor's principal value of largest size. A coupling is the size of eQVzz/h, for the isotope's tabulated quadrupole moment Q (Stone, IAEA, INDC(NDS)-0833, 2021).", "The gradient at Pd is what is left of large parts that cancel. In our repeats of gradients over 0.3 × 10²¹ V/m² that passed our other checks, our DFT code's and VASP's sizes differed by over a quarter at 3 of 36 sites of Pd and 12 of 55 of Pt."], "caution": "Some of these results are doubtful; see the notes after them.", "values": {"sites": {"Nb": {"Vzz_1e21_V_per_m2": -0.93, "asymmetry": 0.0, "Vzz_axis": "along c", "isotope": "93Nb", "quadrupole_coupling_size_MHz": 7.2, "highest_NQR_line_MHz": 1.2}, "Pd": {"Vzz_1e21_V_per_m2": 0.55, "asymmetry": 0.0, "isotope": "105Pd", "quadrupole_coupling_size_MHz": 8.78, "highest_NQR_line_MHz": 2.63}, "Zn": {"Vzz_1e21_V_per_m2": -0.4, "asymmetry": 0.0, "isotope": "67Zn", "quadrupole_coupling_size_MHz": 1.19, "highest_NQR_line_MHz": 0.356}}}, "structure": {"cell": {"a": 2.842, "c": 7.429}, "sites": [["Nb", "1a", 0, 0, 0], ["Pd", "2h", 0.5, 0.5, 0.2694], ["Zn", "1b", 0, 0, 0.5]], "relaxed_in": "r²SCAN", "starting_structure": "a calculated one from the Open Quantum Materials Database"}, "ground_state": {"method": "r²SCAN", "program": "our DFT code", "energy_above_hull_meV_per_atom": 5, "magnetic_order": "none"}, "notes_on_the_results": {"notes": ["By Löwdin's projections, Nb's d orbitals hold 4.27 electrons, and dxy + dx²−y² − (dxz + dyz)/2 − dz² is +0.33, with z along the axis of Vzz. These counts move charge from anions to cations, so they compare only between sites with like neighbours, and to about 0.03 electron. A positive imbalance makes Vzz more positive, but uneven p orbitals, which aren't counted, often outweigh it.", "At Pd and Zn, a coarser mesh of k-points may change the gradient by up to a quarter, or by 0.04 × 10²¹ V/m² where it is small."]}, "run_times": {"this_property": ["Our DFT code, r²SCAN single point with electric field gradients (4 atoms, 16,820 k-points): 20 s on 16 vCPUs (AMD EPYC).", "Our DFT code, r²SCAN single point with electric field gradients (4 atoms, 6,400 k-points): 26 s on 4 vCPUs (AMD EPYC).", "Our DFT code, r²SCAN single point (4 atoms, 3,468 k-points): 21 s on 4 vCPUs (AMD EPYC).", "Together these used 8.5 vCPU-minutes."]}}